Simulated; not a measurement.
{"series": "on α-cristobalite SiO₂(101) with 4.9 single silanols per nm²: first GaL₃ binds at O–H and loses L as HL; and in this step O₃ enters a C–H bond of the grafted group's L", "what_changes": "the ligand L", "about": "These values are gathered from the members' own records, and the series may have further members that aren't given here. A pair of members is compared in the methods that have both. The methods disagree on it if two put it in opposite orders, each by more than any stated margin, and it's otherwise too close to tell if one is within that margin. Signs are counted likewise. A percentage is null where the mean size is within the margin. Agreement between methods doesn't show that they're right.", "quantities": [{"quantity": "the barrier from the lowest earlier minimum on the surface to the saddle, in eV"}, {"quantity": "the largest rise on the whole way from the reactants to the products, any desorption included, in eV"}, {"quantity": "the saddle's energy from the gas, in eV"}, {"quantity": "the adsorption energy, in eV", "methods_and_checks": ["Plane-wave PAW DFT on slabs in the DFT code, with no zero-point terms. A learned potential proposed the structures, r²SCAN+rVV10 converged them, and any other method is a single point on those. This sort of step hasn't been checked against measurements. Where 17 of our saddles' energies from the gas were set against experiments, mostly for small molecules on silicon and metals, r²SCAN+rVV10 was off by 0.38 eV on average (70% of their mean size), and too low in 16. On the same structures the error was 0.30 eV (55%) in rev-vdW-DF2, 0.28 eV (51%) in RPBE. RPBE has no dispersion term, so can put a state that dispersion binds, as it does a large adsorbed molecule, far too high. The methods' agreement is therefore also counted without it. A value “on a cluster” is a hybrid's on the slab, corrected to the named method on a cluster that is cut from it, and so isn't independent of that hybrid's."], "members": [{"member": "Et", "note": "Its own record lists a doubt. In its adsorbed state the surface is already a radical, so the gas has begun to react.", "r²SCAN+rVV10": -1.16, "HSE06-D3(BJ)": -0.89, "rev-vdW-DF2": -0.82, "RPBE": -0.59, "ωB97M-V": -0.74}, {"member": "Me", "note": "Its own record lists a doubt. In its adsorbed state the surface is already a radical, so the gas has begun to react.", "r²SCAN+rVV10": -0.59, "HSE06-D3(BJ)": -0.33, "rev-vdW-DF2": -0.28, "RPBE": -0.08, "ωB97M-V": -0.21}], "agreement": {"margin": 0.03, "all methods but RPBE": {"on_each_member's_sign": {"agree": 2, "disagree": 0}, "on_each_pair's_order": {"agree": 1, "disagree": 0}}, "all methods": {"on_each_member's_sign": {"agree": 2, "disagree": 0}, "on_each_pair's_order": {"agree": 1, "disagree": 0}}, "HSE06-D3(BJ) against r²SCAN+rVV10": {"on_each_member's_sign": {"agree": 2, "disagree": 0}, "on_each_pair's_order": {"agree": 1, "disagree": 0}, "mean_difference": 0.265, "mean_absolute_difference_as_percent_of_the_mean_size": 30.3, "mean_absolute_difference_in_changes_between_members_as_percent_of_their_mean_size": 1.8}, "rev-vdW-DF2 against r²SCAN+rVV10": {"on_each_member's_sign": {"agree": 2, "disagree": 0}, "on_each_pair's_order": {"agree": 1, "disagree": 0}, "mean_difference": 0.325, "mean_absolute_difference_as_percent_of_the_mean_size": 37.1, "mean_absolute_difference_in_changes_between_members_as_percent_of_their_mean_size": 5.3}, "ωB97M-V against r²SCAN+rVV10": {"on_each_member's_sign": {"agree": 2, "disagree": 0}, "on_each_pair's_order": {"agree": 1, "disagree": 0}, "mean_difference": 0.4, "mean_absolute_difference_as_percent_of_the_mean_size": 45.7, "mean_absolute_difference_in_changes_between_members_as_percent_of_their_mean_size": 7.0}, "RPBE against r²SCAN+rVV10": {"on_each_member's_sign": {"agree": 2, "disagree": 0}, "on_each_pair's_order": {"agree": 1, "disagree": 0}, "mean_difference": 0.54, "mean_absolute_difference_as_percent_of_the_mean_size": 61.7, "mean_absolute_difference_in_changes_between_members_as_percent_of_their_mean_size": 10.5}}}, {"quantity": "the reaction energy, in eV", "methods_and_checks": ["Plane-wave PAW DFT on slabs in the DFT code, with no zero-point terms. A learned potential proposed the structures, r²SCAN+rVV10 converged them, and any other method is a single point on those. This sort of step hasn't been checked against measurements. Where 17 of our saddles' energies from the gas were set against experiments, mostly for small molecules on silicon and metals, r²SCAN+rVV10 was off by 0.38 eV on average (70% of their mean size), and too low in 16. On the same structures the error was 0.30 eV (55%) in rev-vdW-DF2, 0.28 eV (51%) in RPBE. RPBE has no dispersion term, so can put a state that dispersion binds, as it does a large adsorbed molecule, far too high. The methods' agreement is therefore also counted without it. A value “on a cluster” is a hybrid's on the slab, corrected to the named method on a cluster that is cut from it, and so isn't independent of that hybrid's."], "members": [{"member": "Et", "note": "Its own record lists a doubt.", "r²SCAN+rVV10": -2.52, "HSE06-D3(BJ)": -2.49, "rev-vdW-DF2": -2.23, "RPBE": -1.68, "ωB97M-V": -2.7}, {"member": "Me", "note": "Its own record lists a doubt.", "r²SCAN+rVV10": -2.27, "HSE06-D3(BJ)": -2.27, "rev-vdW-DF2": -2.04, "RPBE": -1.34, "ωB97M-V": -2.44}], "agreement": {"margin": 0.03, "all methods but RPBE": {"on_each_member's_sign": {"agree": 2, "disagree": 0}, "on_each_pair's_order": {"agree": 1, "disagree": 0}}, "all methods": {"on_each_member's_sign": {"agree": 2, "disagree": 0}, "on_each_pair's_order": {"agree": 1, "disagree": 0}}, "HSE06-D3(BJ) against r²SCAN+rVV10": {"on_each_member's_sign": {"agree": 2, "disagree": 0}, "on_each_pair's_order": {"agree": 1, "disagree": 0}, "mean_difference": 0.015, "mean_absolute_difference_as_percent_of_the_mean_size": 0.6, "mean_absolute_difference_in_changes_between_members_as_percent_of_their_mean_size": 12.0}, "rev-vdW-DF2 against r²SCAN+rVV10": {"on_each_member's_sign": {"agree": 2, "disagree": 0}, "on_each_pair's_order": {"agree": 1, "disagree": 0}, "mean_difference": 0.26, "mean_absolute_difference_as_percent_of_the_mean_size": 10.9, "mean_absolute_difference_in_changes_between_members_as_percent_of_their_mean_size": 24.0}, "ωB97M-V against r²SCAN+rVV10": {"on_each_member's_sign": {"agree": 2, "disagree": 0}, "on_each_pair's_order": {"agree": 1, "disagree": 0}, "mean_difference": -0.175, "mean_absolute_difference_as_percent_of_the_mean_size": 7.3, "mean_absolute_difference_in_changes_between_members_as_percent_of_their_mean_size": 4.0}, "RPBE against r²SCAN+rVV10": {"on_each_member's_sign": {"agree": 2, "disagree": 0}, "on_each_pair's_order": {"agree": 1, "disagree": 0}, "mean_difference": 0.885, "mean_absolute_difference_as_percent_of_the_mean_size": 37.0, "mean_absolute_difference_in_changes_between_members_as_percent_of_their_mean_size": 36.0}}}]}